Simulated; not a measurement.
{"formula": "Zr6FeBi2", "space_group": "P-62m", "property": "phonon-limited electrical resistivity", "method": {"name": "An attempt at harmonic phonons and their coupling to each spin's electrons by linear response in PBEsol, without spin–orbit coupling", "program": "dft", "known_error": "It leaves out magnons and disorder of the spins, and in our tests it gave 0.24 to 0.79 times the measured resistivities of seven magnets that are ordered at 300 K, and Fe's current a polarisation of 21%, against 77% measured in a film (arXiv:2412.20531)."}, "notes": ["It's in PBEsol since we don't run r²SCAN's linear response on magnets.", "The remaining notes are on the crystal's structure and ground state.", "r²SCAN can give a metal moments that are too large, or that the real one lacks, and can choose the wrong order."], "values": {"resistivity_300K_microohm_cm": null}, "structure": {"cell": {"a": 7.883, "c": 3.732}, "sites": [["Zr", "3f", 0.3953, 0, 0], ["Zr", "3g", 0.7645, 0, 0.5], ["Fe", "1a", 0, 0, 0], ["Bi", "2d", "1/3", "2/3", 0.5]], "relaxed_in": "r²SCAN", "starting_structure": "a calculated one from the Materials Project"}, "ground_state": {"method": "r²SCAN", "program": "dft", "energy_above_hull_meV_per_atom": 0, "magnetic_order": "antiferromagnetic"}, "notes_on_the_results": {"notes": ["No value is given. PBEsol loses its moments, so the response would be of another state than the ground state's. Either state may be the real one."]}, "run_times": {"this_property": ["PBEsol single point, 2 runs (18 atoms): 38 s (24 k-points, spin-polarised) and 79 s (240 k-points) on 4 vCPUs (Intel Xeon).", "PBEsol single point (18 atoms, 240 k-points, spin-polarised): 74 s on 16 vCPUs (Intel Xeon).", "PBEsol relaxation (18 atoms, 96 k-points, spin-polarised, 7 steps): 81 s on 16 vCPUs (Intel Xeon).", "Together these used 49 vCPU-minutes."]}}